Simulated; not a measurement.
{"formula": "BaMg4AgIn2", "space_group": "R-3m", "property": "optical response and colour of a metal", "method": {"name": "r²SCAN", "program": "dft", "known_error": "In our tests on 21 metals, its reflectance near 633 nm missed the measured one by 4 percentage points in the median, but by 19 to 28 in copper, TiN and AuAl₂, and in an earlier test by 38 in VN."}, "notes": ["The spectrum is that of independent particles, without local fields or spin–orbit coupling. The free electrons' damping isn't calculated, but taken as 0.1 eV. The transitions between bands are smeared by 0.1 eV, and their lifetimes, which would smooth peaks and dips, are left out.", "A reflectance is a flat surface's at normal incidence, and the colour is that of its mirror reflection in daylight. They and ε are means over polarisations. The film is free-standing and has that mean ε, and the sunlight is AM1.5G. The sphere is far smaller than the wavelength, and a value for a range is a mean over photon energy.", "The lowest plasmon is taken as the first energy at which ε₁ rises through zero with an ε₂ under 2, or under 5 if that zero is sharp. The strongest peak of energy loss can lie far higher. Over 8 eV ε₁ often grazes zero, so the plasmon can be many eV wide, and another zero could have counted. Its energy hasn't been tested against measurement."], "values": {"unscreened_plasma_energy_of_free_electrons_eV": 3.74, "least_unscreened_plasma_energy_over_polarisations_eV": 2.89, "polarisation_of_plasmon_and_onset": "across c", "lowest_plasmon_eV": 9.99, "interband_onset_eV": null, "reflectance_percent": {"450 nm": 72, "550 nm": 72, "633 nm": 66, "650 nm": 65}, "permittivity_at_633_nm": {"ε1": -6.4, "ε2": 37}, "interband_ε2": {"0.5 eV": 39, "0.75 eV": 33, "1 eV": 35, "1.25 eV": 35, "1.5 eV": 39, "2 eV": 36, "3 eV": 10, "5 eV": 1.8}, "plasmonic_quality_−ε1/ε2_at_633_nm": 0.17, "colour_CIELAB": {"L*": 88, "a*": -3, "b*": -1, "C*": 3}, "sunlight_absorbed_by_an_opaque_piece_percent": 34, "daylight_through_a_10_nm_film_percent": 13, "width_of_hyperbolic_range_eV": 0.0, "absorption_of_a_small_sphere_in_water_um2_per_um3": {"400 to 700 nm": 9.8, "700 to 1350 nm": 3.6}, "mean_interband_ε2_from_800_to_2500_nm": 36}, "structure": {"cell": {"a": 4.917, "c": 30.012}, "sites": [["Ba", "3a", 0, 0, 0], ["Mg", "6c", 0, 0, 0.137], ["Mg", "6c", 0, 0, 0.4113], ["Ag", "3b", 0, 0, 0.5], ["In", "6c", 0, 0, 0.2479]], "relaxed_in": "r²SCAN", "starting_structure": "a calculated one from the Alexandria database"}, "ground_state": {"method": "r²SCAN", "program": "dft", "energy_above_hull_meV_per_atom": 106, "magnetic_order": "none"}, "notes_on_the_results": {"notes": ["The free electrons' plasma energy is 3.74 eV (4.1 across c and 2.9 along c). The plasmon is given for light polarised across c, where the crystal conducts best. That polarisation's ε₁ first rises through zero at 0.84 eV, but with an ε₂ of 31 that is too damped to count as a plasmon. The lowest zero that is sharp, or has little loss, is the plasmon at 9.99 eV.", "Up to 8 eV, the mean ε₂ of the transitions between bands has a local peak of 42 at 1.4 eV. For light polarised across c, the ε₂ of the transitions between bands is already over 1 at 0.3 eV, the lowest energy that is looked at, so no onset is given. A clear window, in which it stays under 1 just above the plasmon, is looked for only where the plasmon lies under 5 eV.", "At 633 nm, by axis, ε is −11 + 39i across c and 3.4 + 33i along c. Depending on the polarisation, it reflects 69% across c and 60% along c, a contrast of 9 points.", "The absorption of a small sphere of it in water has no strong, clear peak between 0.5 and 5 eV, but rises to 290 μm² per μm³ by 5 eV. The sphere's plasmon needs ε₁ near −3.5 and a small ε₂.", "From 1.50 eV to 2.06 eV, ε₁ is negative for one polarisation and positive for another, and that is the widest of several such stretches. But to count as hyperbolic it has to be larger in size than ε₂ in both, and no such range is 0.05 eV wide. Within that stretch it comes nearest at 1.83 eV, where ε is −6.1 + 37i across c and 4.9 + 30i along c."]}, "run_times": {"this_property": ["r²SCAN single point with independent-particle optics (8 atoms, 392 k-points, 112 bands, k·p interpolation between the k-points): 2.2 min on 4 vCPUs (Intel Xeon)."]}}